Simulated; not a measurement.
{"formula": "LaPd2SnSb", "space_group": "P4/nmm", "property": "Mössbauer parameters", "of": {"nucleus": "121Sb"}, "method": {"name": "r²SCAN", "program": "dft", "known_error": "In our tests its isomer shifts missed 16 measured ones by 0.5 mm/s on average, and its quadrupole couplings missed 83 measured ones of various elements, three of them Sb's, by 10% in the median."}, "notes": ["The parameters are for atoms at rest. Velocities are for the γ ray of 37.13 keV. The coupling is eQVzz, for the ground level's tabulated quadrupole moment Q of −543 mb (Stone, IAEA, INDC(NDS)-0833, 2021).", "The isomer shift is against InSb, from the density at the nucleus by a straight line that is fitted to the measured shifts of 16 sites. In our tests that line put InSb itself at +0.47 mm/s, and not at zero. How well it ranks similar crystals hasn't been tested.", "Spin–orbit coupling is left out, which can move the gradients at and beside Sn and Sb. In our tests it moved some heavy elements' by next to nothing, and Bi's in Bi₂Se₃ by over half."], "structure": {"origin_choice": 2, "cell": {"a": 4.72, "c": 10.343}, "sites": [["La", "2c", 0.25, 0.25, 0.2455], ["Pd", "2a", 0.75, 0.25, 0], ["Pd", "2c", 0.25, 0.25, 0.6229], ["Sn", "2c", 0.25, 0.25, 0.8771], ["Sb", "2b", 0.75, 0.25, 0.5]], "relaxed_in": "r²SCAN", "starting_structure": "a calculated one from the Open Quantum Materials Database"}, "values": {"sites": {"Sb": {"isomer_shift_mm_per_s": -0.32, "quadrupole_coupling_mm_per_s": 8.27, "Vzz_1e21_V_per_m2": -18.9, "asymmetry": 0, "Vzz_axis": "along c"}}}, "ground_state": {"method": "r²SCAN", "program": "dft", "energy_above_hull_meV_per_atom": 91, "magnetic_order": "none"}, "notes_on_the_results": {"notes": ["By Löwdin's projections, Sb's valence shell holds 1.63 s and 3.43 p electrons, of which the p orbital along the axis of Vzz holds 1.28 electrons, and the two across it 1.07 each on average. These counts move charge from anions to cations, so they compare only between sites with like neighbours, and to about 0.03 electron. In our tests such counts followed large changes of a gradient, but not always those of about 10%. In a few test crystals an s electron was worth about −19 mm/s of shift, and a p electron +1."]}, "run_times": {"this_property": ["r²SCAN single point with electric field gradients (10 atoms, 1,690 k-points): 10 s on 16 vCPUs (AMD EPYC).", "r²SCAN single point with electric field gradients (10 atoms, 784 k-points): 55 s on 4 vCPUs (Intel Xeon).", "r²SCAN single point (10 atoms, 384 k-points): 48 s on 4 vCPUs (Intel Xeon).", "Together these used 9.5 vCPU-minutes."]}}